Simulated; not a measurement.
{"formula": "CeAc4N5", "space_group": "I4", "property": "orbital make-up of the electronic states", "method": {"name": "r²SCAN, with Löwdin's projections of the states", "program": "our DFT code", "known_error": "In our tests on 61 crystals, our DFT code and VASP agreed within 0.05 eV on a centre and 1 point on a share nine times in ten, but another choice of orbitals often changes a share by 10 to 60% of itself, and typically moves a centre by 0.1 eV, or by 0.3 for an early metal's d and 0.7 for a metal's p."}, "notes": ["Our DFT code projects the states on free atoms' orbitals, made orthogonal by Löwdin's method, and our own script averages over energy, so counts and shares are approximate.", "A shell's centre is the mean energy of the middle 80% of its filled states, over all its element's atoms, and its marks are the means around their 10% and 90% points. Its count includes its share of the bonds, so a formally empty shell has one too.", "What a shell has below the lowest energy that is counted, as in the 2s bands of N, O and F, is left out, so its count can be short.", "Energies are from the Fermi level, and states are counted down to −12 eV. A shell may have gaps between its marks, so its centre is a mean and needn't be a level. Weight in a distant band can pull a mark far out, and the centre too.", "Densities of states are of both spins, and are converged to about 5%, except beside narrow peaks and in dips. Those at the Fermi level are averaged over about 0.1 eV, so beside a steep edge they take in its tail.", "Most metals' empty p shells aren't projected on, so their neighbours' counts and shares take in part of that weight.", "The d shells of Ce and Ac are wide enough to take in part of the neighbours' states, so their weight in the filled states and at the Fermi level can be too high.", "The f shell of Ac is empty in the free atom, so its count is mixed in from other states, and its weight in the filled states and at the Fermi level depends much on the projection.", "These states are calculated without spin–orbit coupling, which would split Ce 4f.", "The remaining notes are on the crystal's structure and ground state.", "r²SCAN leaves the 4f electron of trivalent Ce at the Fermi level, which can make an insulator a metal. A partly filled 4f shell has several states in r²SCAN, and a calculation can end in one that is up to 0.1 eV per atom above the lowest.", "r²SCAN can give a metal moments that are too large, or that the real one lacks, and can choose the wrong order."], "caution": "The crystal's structure or ground state is in some doubt; see the notes after the results.", "values": {"filled_shells": {"Ce 5d": {"electrons_per_atom": 1.5, "centre_eV": -2.79, "lower_mark_eV": -3.7, "upper_mark_eV": -1.7}, "Ce 4f": {"electrons_per_atom": 1.1, "centre_eV": -0.65, "lower_mark_eV": -2.6, "upper_mark_eV": 0.0}, "Ac 6d": {"electrons_per_atom": 1.3, "centre_eV": -2.71, "lower_mark_eV": -3.7, "upper_mark_eV": -1.6}, "Ac 5f": {"electrons_per_atom": 0.3, "centre_eV": -2.52, "lower_mark_eV": -4.6, "upper_mark_eV": -1.7}, "N 2p": {"electrons_per_atom": 3.9, "centre_eV": -2.48, "lower_mark_eV": -3.5, "upper_mark_eV": -1.6}}, "states_at_the_fermi_level_per_eV_per_atom": null, "mean_states_per_eV_per_atom_in_ranges_from_the_fermi_level": {"−1.5 to 0 eV": 0.18, "−0.3 to 0 eV": 0.31, "0 to 0.3 eV": 0.12, "0 to 1.5 eV": 0.68}, "shares_at_the_fermi_level_percent": {"Ce 4f": 83, "Ac 6d": 11, "N 2p": 2, "Ac 5f": 2, "Ce 5d": 2}, "states_at_the_fermi_level_per_eV_per_atom_of_its_element": null}, "structure": {"cell": {"a": 8.446, "c": 5.719}, "sites": [["Ce", "2a", 0, 0, 0], ["Ac", "8c", 0.1034, 0.2983, 0.507], ["N", "2a", 0, 0, 0.5993], ["N", "8c", 0.0935, 0.2876, 0.0545]], "relaxed_in": "r²SCAN", "starting_structure": "a calculated one from the Alexandria database"}, "ground_state": {"method": "r²SCAN", "program": "our DFT code", "energy_above_hull_meV_per_atom": 10, "magnetic_order": "antiferromagnetic", "kind_of_order_is_decided_in_this_method": false}, "notes_on_the_results": {"notes": ["No value is given for the states at the Fermi level, since the states vary too steeply with energy there for an average to describe them.", "Within 1.5 eV of the Fermi level the density of states, per eV and atom and averaged over about 0.1 eV, is highest (1.99) at the upper end of that range. Unaveraged, it is under 0.002, as in a gap or a very light band, from about −0.90 to −0.65 eV.", "The remaining notes are on the crystal's structure and ground state.", "The magnetic order is undecided, since the lowest states are too close to rank with confidence."]}, "run_times": {"this_property": ["Our DFT code, r²SCAN single point with density of states (20 atoms, 147 k-points, 1,014-point k-mesh for the density of states, spin-polarised): 15 min on 16 vCPUs (Intel Xeon)."]}}